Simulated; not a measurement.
{"formula": "TaV3Ga2", "space_group": "C2/m", "property": "Bader charges", "method": {"name": "r²SCAN, with Bader's analysis of the density", "program": "our DFT code", "known_error": "In our tests on over 100 crystals, our DFT code's and VASP's mean charges of an element differed by 0.01 e in the median, and by about 0.3 e at most, in perchlorates, where our DFT code's match a calculation with all the electrons."}, "notes": ["Sites are numbered by element in the order of the structure's list, and are given only where an element's atoms differ by 0.05 e or more.", "A Bader charge is not an oxidation state: in a salt it's usually smaller, and in an alloy it also counts how the atoms share the space.", "Our own script averages the atoms' charges, and gives any maximum of the density on a bond between two like atoms of a non-metal or metalloid to those atoms.", "Electrons between the atoms, as in an electride, count as an atom's unless the density has a maximum there.", "The values leave out spin–orbit coupling."], "values": {"mean_charges_e": {"Ta": 0.35, "V": 0.4, "Ga": -0.77}, "charges_of_unlike_sites_e": {"V1": 0.33, "V2": 0.44, "V3": 0.42, "Ga1": -0.85, "Ga2": -0.69}, "mean_basin_volumes_Å3": {"Ta": 17.2, "V": 12.3, "Ga": 16.6}}, "structure": {"cell": {"a": 12.621, "b": 4.252, "c": 8.797, "beta": 132.26}, "sites": [["Ta", "4i", 0.0884, 0, 0.4624], ["V", "4i", 0.0788, 0, 0.9395], ["V", "4i", 0.2607, 0, 0.8689], ["V", "4i", 0.4246, 0, 0.7992], ["Ga", "4i", 0.2277, 0, 0.3293], ["Ga", "4i", 0.3986, 0, 0.2587]], "relaxed_in": "r²SCAN", "starting_structure": "a calculated one from the Alexandria database"}, "ground_state": {"method": "r²SCAN", "program": "our DFT code", "energy_above_hull_meV_per_atom": 129, "magnetic_order": "none"}, "run_times": {"this_property": ["Our DFT code, r²SCAN single point with Bader charges (12 atoms, 576 k-points): 45 s on 16 vCPUs (Intel Xeon)."]}}